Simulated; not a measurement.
{"title": "The residual resistivity of CoSi2 (fluorite) with Si on sites of Co, 5.8 for each 100 of all its sites, which is 17% of its Co sites", "composition, at.%": {"Co": 27.5, "Si": 72.5}, "the perfect crystal": "CoSi2 (fluorite), Fm-3m (225)", "series": ["The residual resistivity of CoSi2 (fluorite) with Si on sites of Co", "The residual resistivity of CoSi2 (fluorite) with defects, about 6 for each 100 of all the crystal's sites", "The residual resistivity of silicides with Si on sites of the other element, about 6 for each 100 of all the crystal's sites"], "method": "The Kubo–Greenwood formula, summed by our own script on the levels and velocities of plane-wave PAW DFT in VASP 6.6.1, in r²SCAN, PBEsol and LDA, all on structures that PBEsol relaxed at 400 eV on 2×2×2 k-points. Each method has one self-consistent run on each cell, on 8 other inequivalent k-points, at 400 eV, with a Gaussian smearing of 0.1 eV and the PBE PAW datasets Si and Co. These cells have no spin, since PBEsol, begun with parallel moments, had kept none over 0.15 μB by the end of its relaxation, though its iterations can lose weak ones. A periodic cell conducts perfectly by itself, so each one's conductivity, as a mean over directions, was summed with an added scattering rate η of 0.1 to 0.5 eV (a Lorentzian's half width), and fitted to 1/(ρ + aη) + cη. The result is the cells' mean ρ, and the extrapolation is our own. The atoms are at rest, so it leaves out phonons, as well as grain boundaries, surfaces, spin–orbit coupling and localisation beyond the cell.", "structures found by": "Three supercells of different shapes each had 69 Co and 138 Si sites. In each, 12 random Co atoms were replaced by Si. Each cell was shaken and relaxed on the learned potential PET-MAD, and PBEsol then relaxed its atoms and its cell. The disorder is frozen in, and wasn't annealed. We didn't calculate whether the crystal would hold so much, or would hold it in this form, so a real film may instead have other defects, clusters or a second phase.", "our tests": "We compared about 680 of our results with about 3 defects for each 100 sites, in PBEsol, with the dilute limit by another method and program, which they needn't match exactly. In hosts with ample carriers, about 530 defects with no spin gave a median of 0.99 times that limit, with four fifths between 0.78 and 1.22 times, and all between 0.3 and 2.5. Another 70 weak scatterers, whose limit is under 5 µΩ·cm, gave 0.8 to 2.3 times, and 34 that were run with spin 0.2 to 1.9. In semimetals and other hosts with few carriers, 46 gave 0.1 to 3.3 times. That leaves out the cases that we call unresolved and ten whose guests lay in another place, and no larger amount was compared. The functionals share these errors, so their spread is no bound on them.", "lab check": "This method narrowly passed its lab check on crystals. r²SCAN (or PBEsol, for three with moments) was off by a factor of 1.32 on average, where our limit for passing is 1.35, against the measured residual resistivities of 21 crystals with 2 to 26% of vacancies or solutes. It gave 0.6 to 1.3 times the measured value, but 3.5 times for one nitride whose perfect crystal is unstable. It put in the right order all ten pairs that differ only in amount, and whose measured values differ by over 20%. None had interstitials or exchanged atoms, and none was of NiAl, TiN, Ru, Mo, Rh or Ir.", "results": {"r²SCAN": {"the residual resistivity, in µΩ·cm": 68.4, "the same from each cell alone, µΩ·cm": [71.1, 67.7, 66.4], "the same from η of 0.2 to 0.6 eV, µΩ·cm": 71.9, "the same for the perfect crystal, which should give zero, µΩ·cm": 0.3, "states at the Fermi level, per eV and atom": 0.26, "the perfect crystal's states there": 0.31}, "PBEsol": {"the residual resistivity, in µΩ·cm": 65.6, "the same from each cell alone, µΩ·cm": [66.2, 66.8, 63.8], "the same from η of 0.2 to 0.6 eV, µΩ·cm": 69.2, "the same for the perfect crystal, which should give zero, µΩ·cm": 0.4, "states at the Fermi level, per eV and atom": 0.28, "the perfect crystal's states there": 0.34}, "LDA": {"the residual resistivity, in µΩ·cm": 64.7, "the same from each cell alone, µΩ·cm": [65.3, 66.2, 62.7], "the same from η of 0.2 to 0.6 eV, µΩ·cm": 68.3, "the same for the perfect crystal, which should give zero, µΩ·cm": 0.4, "states at the Fermi level, per eV and atom": 0.29, "the perfect crystal's states there": 0.34}}, "the methods' range, as % of their mean": 6, "the resistivity over the number of defects for each 100 of all the sites, µΩ·cm": {"r²SCAN": 12, "PBEsol": 11, "LDA": 11}, "each element's rough share of the states at the Fermi level within the atoms' spheres, in r²SCAN, %": {"Co": 67, "Si": 33}, "the relaxed cells, in PBEsol": {"density, g/cm³": 4.66, "the perfect crystal's density, g/cm³": 5.09, "swelling over the perfect crystal with as many sites, % by volume (unsure by 0.5 points or more)": 4.2, "the largest principal strain of any cell against the perfect crystal, at equal volumes, % (unsure by up to 2 points)": 1.0, "rms move of the atoms from their sites, Å": 0.11, "shortest and typical distance from an atom of the first element to the nearest of the second, Å": {"Co–Co": [3.72, 3.77], "Co–Si": [2.2, 2.26], "Si–Si": [2.39, 2.5]}}, "the first cell": {"vectors, Å": [[5.405, -8.076, 8.026], [-10.799, -8.077, -2.684], [8.131, -8.113, -10.757]], "atoms, Å": [["Si", 1.32, -14.73, -9.51], ["Si", 4.09, -12.12, -6.7], ["Si", 4.01, -12.16, -9.32], ["Si", 6.87, -9.58, -6.67], ["Si", 5.43, -10.8, -10.79], ["Si", 6.96, -9.48, -9.43], ["Si", -1.22, -14.95, -9.38], ["Si", 1.42, -17.75, -6.73], ["Si", 4.13, -14.84, -4.03], ["Si", 2.73, -16.19, -8.06], ["Si", 4.2, -14.74, -6.63], ["Si", 6.79, -12.18, -4.07], ["Si", 6.8, -12.16, -6.69], ["Si", -1.34, -17.67, -6.81], ["Si", -1.28, -17.6, -9.46], ["Si", 1.4, -14.65, -6.73], ["Si", 4.13, -17.5, -4.04], ["Si", 6.74, -14.86, -1.38], ["Si", 6.79, -14.84, -4.06], ["Si", 9.49, -12.15, -1.4], ["Si", 9.49, -12.19, -4.07], ["Si", 1.55, -17.62, -3.97], ["Si", 6.73, -17.51, -1.37], ["Si", 3.89, -6.75, -6.74], ["Si", 9.37, -14.74, -1.47], ["Si", 1.41, -20.04, -1.4], ["Si", 1.31, -20.17, -4.16], ["Si", 4.1, -17.5, -1.38], ["Si", -2.59, -13.47, -10.78], ["Si", -1.22, -12.01, -9.37], ["Si", 1.35, -9.43, -6.74], ["Si", -1.3, -14.85, -6.82], ["Si", 1.44, -12.11, -4.06], ["Si", 1.4, -12.08, -6.72], ["Si", 3.97, -9.54, -4.09], ["Si", 3.96, -9.53, -6.66], ["Si", -3.92, -14.95, -6.79], ["Si", 5.41, -8.13, -8.07], ["Si", -3.9, -14.93, -9.38], ["Si", -1.22, -12.01, -6.78], ["Si", 0.09, -16.22, -5.37], ["Si", 1.51, -14.76, -3.95], ["Si", 4.03, -12.26, -1.43], ["Si", 4.1, -12.16, -4.04], ["Si", 6.89, -9.47, -1.35], ["Si", 6.83, -9.55, -4.09], ["Si", -1.3, -14.86, -3.88], ["Si", 1.39, -17.46, -1.36], ["Si", 4.07, -14.87, 1.31], ["Si", 4.1, -14.85, -1.37], ["Si", 6.82, -12.25, 1.42], ["Si", 6.85, -12.23, -1.46], ["Si", -1.29, -17.51, -1.35], ["Si", -1.36, -17.59, -3.96], ["Si", 1.41, -14.88, -1.34], ["Si", 6.71, -14.85, 1.31], ["Si", -6.89, -12.02, -6.62], ["Si", 9.4, -12.03, 1.2], ["Si", 1.36, -17.46, 1.29], ["Si", -5.38, -13.46, -8.07], ["Si", -4.09, -11.91, -6.71], ["Si", -1.26, -9.35, -4.15], ["Si", -1.34, -9.4, -6.73], ["Si", 1.31, -6.73, -4.04], ["Si", -2.7, -13.42, -5.37], ["Si", -1.11, -12.12, -4.04], ["Si", 1.39, -9.35, -1.43], ["Si", 1.37, -9.43, -4.04], ["Si", 3.92, -6.61, -1.26], ["Si", 3.86, -6.7, -4.02], ["Si", -4.3, -12.06, -4.07], ["Si", -1.34, -14.86, -1.31], ["Si", 1.45, -12.23, 1.38], ["Si", 1.46, -12.26, -1.41], ["Si", 4.0, -9.34, 1.4], ["Si", 3.91, -9.46, -1.31], ["Si", -4.06, -14.81, -1.32], ["Si", 5.37, -8.09, -2.69], ["Si", -4.06, -14.8, -3.87], ["Si", -1.33, -12.3, -1.36], ["Si", 1.35, -14.83, 1.31], ["Si", 4.05, -12.12, 3.99], ["Si", 4.01, -12.25, 1.41], ["Si", 6.74, -9.43, 4.01], ["Si", 5.43, -10.83, 0.01], ["Si", 6.83, -9.35, 1.42], ["Si", -1.34, -14.84, 1.31], ["Si", 1.3, -4.03, -4.01], ["Si", -6.82, -9.39, -4.04], ["Si", -1.39, -17.45, 1.28], ["Si", -4.06, -6.71, -4.08], ["Si", -4.19, -9.32, -4.15], ["Si", -1.27, -6.67, -1.45], ["Si", -1.38, -6.72, -4.07], ["Si", 1.33, -4.02, -1.33], ["Si", -4.15, -12.21, -1.27], ["Si", -1.33, -9.43, 1.47], ["Si", -2.71, -10.81, -2.76], ["Si", -1.29, -9.35, -1.44], ["Si", 1.36, -6.7, 1.33], ["Si", 1.32, -6.7, -1.34], ["Si", -6.81, -12.11, -1.35], ["Si", -6.84, -12.07, -4.02], ["Si", -4.21, -9.43, -1.39], ["Si", -1.46, -12.23, 1.4], ["Si", 1.38, -9.43, 4.0], ["Si", 0.03, -10.8, -0.01], ["Si", 1.43, -9.34, 1.42], ["Si", 4.05, -6.75, 3.99], ["Si", 4.04, -6.71, 1.36], ["Si", -4.08, -12.18, 1.33], ["Si", -1.36, -14.8, 3.95], ["Si", -4.12, -4.1, -1.45], ["Si", 1.35, -12.11, 3.98], ["Si", 4.15, -9.33, 6.58], ["Si", 4.05, -9.43, 3.99], ["Si", -4.03, -14.82, 3.95], ["Si", -4.06, -14.83, 1.31], ["Si", -1.32, -12.12, 4.01], ["Si", -9.43, -9.42, -4.05], ["Si", -6.74, -6.72, -1.38], ["Si", -6.79, -9.43, -1.4], ["Si", 4.1, -14.68, -9.4], ["Si", -4.16, -6.66, -1.45], ["Si", -1.26, -4.1, 1.42], ["Si", -1.29, -4.11, -1.45], ["Si", -9.41, -9.45, -1.35], ["Si", -4.07, -9.6, 1.32], ["Si", 6.83, -14.84, -6.71], ["Si", -2.71, -8.04, -0.02], ["Si", -1.28, -6.65, 1.44], ["Si", 9.49, -12.19, -6.75], ["Si", 1.37, -4.05, 1.33], ["Si", 1.31, -17.65, -9.53], ["Si", -4.04, -12.18, 3.96], ["Si", 6.79, -17.53, -4.07], ["Si", -1.32, -9.42, 4.05], ["Si", 9.49, -14.84, -4.1], ["Si", 1.36, -6.73, 4.01], ["Si", 1.41, -20.31, -6.78], ["Si", -6.75, -12.17, 1.31], ["Si", 4.2, -17.64, -6.64], ["Si", 6.8, -20.21, -4.08], ["Si", 3.89, -9.47, -9.42], ["Si", 9.39, -17.44, -4.16], ["Si", 12.21, -14.84, -1.55], ["Si", 12.18, -14.84, -4.12], ["Si", 4.26, -20.13, -4.17], ["Si", -1.2, -14.93, -12.23], ["Si", 1.38, -12.11, -9.42], ["Co", 0.06, -16.18, -10.77], ["Co", 2.75, -13.46, -10.75], ["Co", 0.06, -18.91, -8.08], ["Co", 5.44, -13.45, -8.05], ["Co", 8.14, -10.82, -8.08], ["Co", 2.78, -18.94, -5.4], ["Co", 5.44, -16.18, -5.41], ["Co", 8.15, -13.5, -5.39], ["Co", 5.47, -18.86, -2.74], ["Co", 8.14, -16.18, -2.72], ["Co", 10.83, -13.52, -2.71], ["Co", -2.61, -16.25, -8.08], ["Co", 0.0, -13.48, -8.08], ["Co", 2.71, -10.8, -8.07], ["Co", 2.74, -13.48, -5.39], ["Co", 5.42, -10.77, -5.37], ["Co", 0.06, -18.85, -2.75], ["Co", 2.76, -16.19, -2.72], ["Co", 5.44, -13.48, -2.71], ["Co", 8.14, -10.78, -2.7], ["Co", 5.42, -16.18, -0.03], ["Co", 8.1, -13.47, -0.04], ["Co", -2.66, -10.77, -8.05], ["Co", 0.06, -10.76, -5.37], ["Co", 2.71, -8.1, -5.37], ["Co", -2.69, -16.18, -2.7], ["Co", 0.06, -13.51, -2.69], ["Co", 2.71, -10.81, -2.65], ["Co", 0.02, -16.16, -0.04], ["Co", 2.75, -13.51, -0.01], ["Co", 5.4, -13.49, 2.66], ["Co", 8.09, -10.79, 2.62], ["Co", -5.49, -10.72, -5.41], ["Co", -2.71, -8.1, -5.37], ["Co", -5.43, -13.45, -2.7], ["Co", 0.01, -8.08, -2.72], ["Co", 2.66, -5.37, -2.68], ["Co", -2.7, -13.47, -0.04], ["Co", 2.69, -8.08, -0.01], ["Co", -2.71, -16.15, 2.63], ["Co", 0.0, -13.45, 2.62], ["Co", 2.73, -10.79, 2.63], ["Co", 5.4, -8.09, 2.64], ["Co", 5.38, -10.77, 5.34], ["Co", -8.13, -10.77, -2.69], ["Co", -5.42, -8.07, -2.71], ["Co", -2.71, -5.4, -2.7], ["Co", -5.41, -10.78, -0.03], ["Co", -0.04, -5.38, -0.01], ["Co", -5.4, -13.49, 2.64], ["Co", -2.7, -10.78, 2.66], ["Co", 0.0, -8.08, 2.66], ["Co", 2.7, -5.39, 2.67], ["Co", -2.67, -13.47, 5.32], ["Co", 0.03, -10.77, 5.34], ["Co", 2.7, -8.09, 5.34], ["Co", -10.78, -8.08, -2.69]]}, "run_times": ["relaxations with the learned potential PET-MAD, and not DFT, 4 runs (207 atoms): 48 to 82 s each on 4 vCPUs (AMD EPYC).", "PBEsol test for moments, in VASP, 4 runs (207 atoms): 1,397 to 2,095 s each on 32 vCPUs (AMD EPYC).", "PBEsol relaxation, in VASP, 8 runs (207 atoms): 600 to 3,713 s each on 32 vCPUs (AMD EPYC).", "r²SCAN single point with optical matrix elements, in VASP, 6 runs (207 atoms): 1,661 to 3,257 s each on 32 vCPUs (AMD EPYC, Intel Xeon).", "PBEsol single point with optical matrix elements, in VASP, 6 runs (207 atoms): 1,045 to 2,389 s each on 32 vCPUs (AMD EPYC, Intel Xeon).", "LDA single point with optical matrix elements, in VASP, 6 runs (207 atoms): 1,136 to 2,633 s each on 32 vCPUs (AMD EPYC, Intel Xeon)."]}